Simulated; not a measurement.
{"formula": "Ti4FeSi", "space_group": "P4/mcc", "property": "plasma frequency and Fermi velocity", "method": {"name": "r²SCAN", "program": "The DFT code and BoltzTraP2 26.3.1", "known_error": "In our tests on 28 metals, its plasma frequencies missed the measured ones by 13% in the median and were mostly too high, most of all in the magnets Fe and FeSn, at 1.7 and 2.6 times the measured."}, "notes": ["BoltzTraP2 interpolated the bands from 2584 irreducible k-points. The sums over the Fermi surface are at 300 K, without spin–orbit coupling. The plasma frequency is Drude's, unscreened. All electrons are taken to have one mean free path λ, which isn't calculated. Correlations that make electrons heavier are left out.", "These are the figures of the magnetic order that is given, and can change much with that order.", "The remaining notes are on the crystal's structure and ground state.", "r²SCAN puts the magnetic metals Cr, Fe and Co too low in energy beside many of their compounds, so one that has been made can seem unstable, most of all where that element is among its competing phases.", "r²SCAN can give a metal moments that are too large, or that the real one lacks, and can choose the wrong order."], "values": {"plasma_frequency_eV": 1.63, "rms_fermi_velocity_1e5_m_per_s": 1.59, "resistivity_times_mean_free_path_1e-16_ohm_m2": 33.2, "lowest_plasma_frequency_eV": 1.23, "highest_plasma_frequency_eV": 2.22, "resistivity_times_mean_free_path_along_best_axis_1e-16_ohm_m2": 21.1, "resistivity_times_mean_free_path_along_worst_axis_1e-16_ohm_m2": 46.8}, "structure": {"cell": {"a": 6.117, "c": 4.94}, "sites": [["Ti", "8m", 0.1551, 0.3375, 0], ["Fe", "2a", 0, 0, 0.25], ["Si", "2c", 0.5, 0.5, 0.25]], "relaxed_in": "r²SCAN", "starting_structure": "a calculated one from the Alexandria database"}, "ground_state": {"method": "r²SCAN", "program": "dft", "energy_above_hull_meV_per_atom": 98, "magnetic_order": "antiferromagnetic"}, "notes_on_the_results": {"notes": ["The plasma frequency is 1.23 eV in the ab plane and 2.22 along c, with a root mean square of 1.63. On their own k-mesh, these sums have 0.62 states per eV and atom at the Fermi level.", "The resistivity times λ is 46.8 × 10⁻¹⁶ Ω m² in the ab plane and 21.1 along c, with a harmonic mean of 33.2."]}, "run_times": {"this_property": ["r²SCAN single point with band energies, 21 runs (24 atoms, 250 k-points, spin-polarised): from 60 s (bands at 74 k-points) to 4.3 min (bands at 320 k-points) on 16 vCPUs, summing to 52 min.", "BoltzTraP2, band interpolation and Boltzmann transport, 6 runs (24 atoms, 30 bands): from 6 s (33 irreducible k-points) to 72 s (2,584 irreducible k-points) on 4 vCPUs (Intel Xeon), summing to 2.0 min.", "Together these used 14 vCPU-hours."]}}